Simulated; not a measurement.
{"formula": "Ba3Pd4Sb4", "space_group": "Pmmm", "property": "plasma frequency and Fermi velocity", "method": {"name": "r²SCAN+rVV10", "program": "The DFT code and BoltzTraP2 26.3.1", "known_error": "In our tests on 28 metals, its plasma frequencies missed the measured ones by 13% in the median and were mostly too high, most of all in the magnets Fe and FeSn, at 1.7 and 2.6 times the measured."}, "notes": ["BoltzTraP2 interpolated the bands from 840 irreducible k-points. The sums over the Fermi surface are at 300 K, without spin–orbit coupling. The plasma frequency is Drude's, unscreened. All electrons are taken to have one mean free path λ, which isn't calculated. Correlations that make electrons heavier are left out."], "caution": "The crystal's structure or ground state is in some doubt; see the notes after the results.", "values": {"plasma_frequency_eV": 3.09, "rms_fermi_velocity_1e5_m_per_s": 5.65, "resistivity_times_mean_free_path_1e-16_ohm_m2": 30.6, "lowest_plasma_frequency_eV": 2.84, "highest_plasma_frequency_eV": 3.36, "resistivity_times_mean_free_path_along_best_axis_1e-16_ohm_m2": 26.5, "resistivity_times_mean_free_path_along_worst_axis_1e-16_ohm_m2": 33.3}, "structure": {"cell": {"a": 4.688, "b": 4.688, "c": 13.531}, "sites": [["Ba", "1a", 0, 0, 0], ["Ba", "2r", 0, 0.5, 0.3027], ["Pd", "1c", 0, 0, 0.5], ["Pd", "1h", 0.5, 0.5, 0.5], ["Pd", "2s", 0.5, 0, 0.1934], ["Sb", "2s", 0.5, 0, 0.3898], ["Sb", "2t", 0.5, 0.5, 0.1079]], "relaxed_in": "r²SCAN+rVV10", "starting_structure": "a calculated one from the Open Quantum Materials Database"}, "ground_state": {"method": "r²SCAN+rVV10", "program": "dft", "energy_above_hull_meV_per_atom": 17, "magnetic_order": "none"}, "notes_on_the_results": {"notes": ["The plasma frequency is 3.36 eV along b, 3.06 along c and 2.84 along a, with a root mean square of 3.09. On their own k-mesh, these sums have 0.31 states per eV and atom at the Fermi level.", "The resistivity times λ is 26.5 × 10⁻¹⁶ Ω m² along b, 32.9 along a and 33.3 along c, with a harmonic mean of 30.6.", "The remaining notes are on the crystal's structure and ground state.", "The crystal lies 17 meV per atom above another structure of this formula, one from Alexandria in space group C2/m."]}, "run_times": {"this_property": ["r²SCAN+rVV10 single point with band energies, 7 runs (11 atoms, 144 k-points): from 7 s (bands at 60 k-points) to 54 s (bands at 320 k-points) on 16 vCPUs, summing to 3.5 min.", "BoltzTraP2, band interpolation and Boltzmann transport, 4 runs (11 atoms, 5 bands): from 3 s (60 irreducible k-points) to 5 s (840 irreducible k-points) on 4 vCPUs (AMD EPYC), summing to 16 s.", "Together these used 57 vCPU-minutes."]}}